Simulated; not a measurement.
{"formula": "BiIn3S6", "space_group": "P2_1/m", "property": "effective masses", "method": {"name": "r²SCAN+rVV10 without spin–orbit coupling or phonons, as the bare bands' conductivity masses, averaged over each edge's carriers at 300 K", "program": "The DFT code and BoltzTraP2 26.3.1", "known_error": "Without spin–orbit coupling, masses in compounds of Tl, Pb, Bi, Po or At can be far off, and in our tests on two lead chalcogenides were about four times the measured ones or more."}, "notes": ["A carrier's mass is the harmonic mean over directions.", "The distance to the next band is the least at one k-point, among the states within 0.1 eV of the edge.", "Spin–orbit coupling on its heavy atoms can change the masses markedly.", "Coordinates of k are in the reciprocal axes of the conventional cell.", "The remaining notes are on the crystal's structure and ground state.", "Without spin–orbit coupling, the gap in r²SCAN+rVV10 of a compound of Pb, Bi or Po can be far wider than the real one, as it is in PbTe and Bi₂Te₃.", "With spin–orbit coupling a gap in r²SCAN+rVV10 is usually too narrow, so it needn't be nearer the real one than the gap without."], "structure": {"cell": {"a": 10.711, "b": 3.869, "c": 12.47, "beta": 116.81}, "sites": [["Bi", "2e", 0.1004, 0.25, 0.4104], ["In", "2e", 0.2775, 0.25, 0.7884], ["In", "2e", 0.4703, 0.25, 0.3624], ["In", "2e", 0.8807, 0.25, 0.0341], ["S", "2e", 0.0267, 0.25, 0.763], ["S", "2e", 0.1518, 0.25, 0.1072], ["S", "2e", 0.4869, 0.25, 0.7484], ["S", "2e", 0.6606, 0.25, 0.5795], ["S", "2e", 0.664, 0.25, 0.0651], ["S", "2e", 0.8494, 0.25, 0.4053]], "relaxed_in": "r²SCAN+rVV10", "starting_structure": "a calculated one from the Alexandria database"}, "values": {"electron_mass_mₑ": 0.54, "electron_masses_by_direction_mₑ": {"along b": 0.38, "at 3° from a": 0.55, "at 3° from the normal to the ab plane": 0.93}, "electron_density_of_states_mass_mₑ": 1.1, "effective_density_of_conduction_states_at_300_K_per_cm3": 2.7e+19, "conduction_bottom_at": "near k = (0.27, 0, −0.11)", "distance_to_the_next_conduction_band_eV": 0.0, "hole_mass_mₑ": 2.1, "hole_masses_by_direction_mₑ": {"at 5° from the normal to the ab plane": 1.6, "along b": 2.5, "at 5° from a": 2.6}, "hole_density_of_states_mass_mₑ": 2.9, "effective_density_of_valence_states_at_300_K_per_cm3": 1.2e+20, "valence_top_at": "near k = (0, 0.05, 0)", "distance_to_the_next_valence_band_eV": 0.16}, "ground_state": {"method": "r²SCAN+rVV10", "program": "dft", "energy_above_hull_meV_per_atom": 25, "magnetic_order": "none"}, "run_times": {"this_property": ["r²SCAN+rVV10 single point with band energies, 6 runs (20 atoms, 18 k-points): from 11 s (bands at 44 k-points) to 45 s (bands at 320 k-points) on 16 vCPUs (AMD EPYC), summing to 3.2 min.", "r²SCAN+rVV10 single point with band energies (20 atoms, 18 k-points, bands at 2 k-points): 11 s on 4 vCPUs (AMD EPYC).", "BoltzTraP2, band interpolation and Boltzmann transport (20 atoms, 7 bands, 796 irreducible k-points): 38 s on 4 vCPUs (AMD EPYC).", "Together these used 55 vCPU-minutes."]}}